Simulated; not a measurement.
{"formula": "In2SeS2", "space_group": "I4_1md", "property": "surface energy and band edges", "of": {"face": "(1 0 0)", "termination": "half a plane of S, with In at 0.12 Å beneath it as cut"}, "method": {"name": "r²SCAN+rVV10 on a slab, with HSE06 for the band edges that are marked so", "program": "dft", "known_error": "In our tests on ten faces, ionisation energies were on average 0.4 eV off in HSE06 and 0.8 in r²SCAN, and up to 1.1 and 1.7 too low (MgO), and seven faces' affinities 0.3 and 0.4 eV off on average, and up to 0.9 and 1.2; the surface energy is untested."}, "notes": ["The band edges are the crystal's own, and leave out the face's states in the gap.", "The cut leaves half of one plane on each side, and a face that ends in a whole plane can have very different values.", "The cut breaks 2.4 In–S (2.47 Å) and 2.4 In–Se (2.53 Å) bonds per nm², for the two new faces together.", "The slab is bare and stoichiometric. A learned potential (PET-OMat) chose its cut and starting positions, from which r²SCAN+rVV10 relaxed it, with its middle held. A reconstruction may have been missed.", "The remaining notes are on the crystal's structure and ground state.", "The gap in r²SCAN+rVV10 is typically 20 to 30% too narrow, by our tests."], "caution": "Some of these results are doubtful; see the notes after them.", "structure": {"cell": {"a": 7.324, "c": 11.245}, "sites": [["In", "8b", 0, 0.234, 0], ["Se", "4a", 0, 0, 0.6066], ["S", "8b", 0, 0.2499, 0.2194]], "relaxed_in": "r²SCAN+rVV10", "starting_structure": "a calculated one, made by putting other elements into a structure from the Materials Project or the Crystallography Open Database and relaxing it with the learned potential PET-OMat", "slab": {"atoms": 50, "thickness_A": 18.3, "surface_cell": {"a": 7.32, "b": 11.24, "gamma": 90.0}}}, "values": {"surface_energy_J_per_m2": 0.57, "ionisation_energy_eV": 6.09, "electron_affinity_eV": 3.98, "ionisation_energy_hse06_eV": 6.41, "electron_affinity_hse06_eV": 3.72, "gap_at_face_eV": 1.79, "filled_surface_states_above_valence_top_eV": 0.33, "tensile_surface_stress_averaged_over_directions_N_per_m": -0.1, "outer_atoms_move_out_from_slab_middle_A": {"S": -0.54}}, "ground_state": {"method": "r²SCAN+rVV10", "program": "dft", "energy_above_hull_meV_per_atom": 70, "magnetic_order": "none"}, "notes_on_the_results": {"notes": ["Relaxing forms new Se–S bonds of 2.24 Å.", "It moves Se atoms by up to 1.4 Å, so the values are of a face that has rearranged, and may no longer end as it was cut."]}, "run_times": {"this_property": ["The learned potential PET-OMat, first guess at the structure, which DFT may not use (10 atoms): 14 s on 4 vCPUs (AMD EPYC).", "The learned potential PET-OMat, screening and relaxations of candidate slabs, 4 runs (at most 128 atoms): from 68 s (1 face) to 4.5 min (12 faces) on 16 vCPUs, summing to 9.5 min.", "r²SCAN+rVV10 relaxation in a fixed cell, 7 runs (cell with vacuum): from 50 s (30 atoms, 6 k-points, 7 steps) to 7.7 min (80 atoms, 15 k-points, 8 steps) on 16 vCPUs (AMD EPYC), summing to 19 min.", "r²SCAN+rVV10 single point, 17 runs: from 24 s (40 atoms, 9 k-points, cell with vacuum) to 12 min (100 atoms, 24 k-points, cell with vacuum) on 16 vCPUs (AMD EPYC), summing to 45 min.", "r²SCAN+rVV10 single point, 9 runs: from 14 s (10 atoms, 45 k-points) to 68 s (30 atoms, 6 k-points, cell with vacuum) on 4 vCPUs (AMD EPYC), summing to 4.7 min.", "r²SCAN+rVV10 single point (80 atoms, 40 k-points, cell with vacuum): 8.1 min on 32 vCPUs (AMD EPYC).", "r²SCAN+rVV10 single point with band energies, 3 runs (cell with vacuum): from 67 s (40 atoms, 9 k-points, bands at 20 k-points) to 12 min (80 atoms, 40 k-points, bands at 17 k-points) on 16 vCPUs (AMD EPYC), summing to 14 min.", "r²SCAN+rVV10 single point with band energies, 2 runs (10 atoms, bands at 1 k-point): 10 s (3×3×3 k-mesh) and 12 s (32 k-points) on 4 vCPUs (AMD EPYC).", "HSE06 single point (10 atoms, 32 k-points): 21 s on 16 vCPUs (Intel Xeon).", "HSE06 single point, 2 runs (30 atoms, 4 k-points, cell with vacuum): 7.5 to 13 min each on 16 vCPUs (AMD EPYC).", "HSE06 single point (60 atoms, 6 k-points, cell with vacuum): 95 min on 32 vCPUs (AMD EPYC).", "Together these used 84 vCPU-hours.", "These runs were for 6 cuts of its faces together."]}}